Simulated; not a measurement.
{"formula": "Pd6SnTe", "space_group": "P4/mmm", "property": "orbital make-up of the electronic states", "method": {"name": "r²SCAN, with Löwdin's projections of the states", "program": "our DFT code", "known_error": "In our tests on 61 crystals, our DFT code and VASP agreed within 0.05 eV on a centre and 1 point on a share nine times in ten, but another choice of orbitals often changes a share by 10 to 60% of itself, and typically moves a centre by 0.1 eV, or by 0.3 for an early metal's d and 0.7 for a metal's p."}, "notes": ["Our DFT code projects the states on free atoms' orbitals, made orthogonal by Löwdin's method, and our own script averages over energy, so counts and shares are approximate.", "A shell's centre is the mean energy of the middle 80% of its filled states, over all its element's atoms, and its marks are the means around their 10% and 90% points. Its count includes its share of the bonds, so a formally empty shell has one too.", "Energies are from the Fermi level, and states are counted down to −12 eV, or −17 for Sn 5s, Sn 5p, Te 5s and Te 5p. A shell may have gaps between its marks, so its centre is a mean and needn't be a level. Weight in a distant band can pull a mark far out, and the centre too.", "Densities of states are of both spins, and are converged to about 5%, except beside narrow peaks and in dips. Those at the Fermi level are averaged over about 0.1 eV, so beside a steep edge they take in its tail.", "The rest of the states lies in shells that aren't named, such as most elements' outer s, or in no orbital, as between the atoms. Most metals' empty p shells aren't projected on, so their neighbours' counts and shares take in part of that weight.", "These states are calculated without spin–orbit coupling, which would split Sn 5p and Te 5p."], "values": {"filled_shells": {"Pd 4d": {"electrons_per_atom": 9.4, "centre_eV": -2.85, "lower_mark_eV": -4.9, "upper_mark_eV": -1.1}, "Sn 5s": {"electrons_per_atom": 1.4, "centre_eV": -7.97, "lower_mark_eV": -9.7, "upper_mark_eV": -1.2}, "Sn 5p": {"electrons_per_atom": 2.4, "centre_eV": -4.5, "lower_mark_eV": -6.1, "upper_mark_eV": -1.9}, "Te 5s": {"electrons_per_atom": 1.8, "centre_eV": -12.33, "lower_mark_eV": -13.5, "upper_mark_eV": -3.5}, "Te 5p": {"electrons_per_atom": 3.9, "centre_eV": -5.15, "lower_mark_eV": -6.8, "upper_mark_eV": -0.9}}, "states_at_the_fermi_level_per_eV_per_atom": 0.62, "mean_states_per_eV_per_atom_in_ranges_from_the_fermi_level": {"−1.5 to 0 eV": 0.83, "−0.3 to 0 eV": 0.59, "0 to 0.3 eV": 0.62, "0 to 1.5 eV": 0.4}, "shares_at_the_fermi_level_percent": {"Pd 4d": 59, "Te 5p": 23, "Sn 5p": 7, "Sn 5s": 1, "Te 5s": 1, "the rest": 9}, "states_at_the_fermi_level_per_eV_per_atom_of_its_element": {"Pd 4d": 0.49, "Sn 5s": 0.068, "Sn 5p": 0.35, "Te 5s": 0.052, "Te 5p": 1.12}}, "structure": {"cell": {"a": 4.027, "c": 8.102}, "sites": [["Pd", "1a", 0, 0, 0], ["Pd", "1b", 0, 0, 0.5], ["Pd", "4i", 0, 0.5, 0.2428], ["Sn", "1c", 0.5, 0.5, 0], ["Te", "1d", 0.5, 0.5, 0.5]], "relaxed_in": "r²SCAN", "starting_structure": "a calculated one from the Alexandria database"}, "ground_state": {"method": "r²SCAN", "program": "our DFT code", "energy_above_hull_meV_per_atom": 65, "magnetic_order": "none"}, "notes_on_the_results": {"notes": ["Within 1.5 eV of the Fermi level the density of states, per eV and atom and averaged over about 0.1 eV, is highest (1.99) at the lower end of that range. Within 1.5 eV of the Fermi level it is lowest (0.24) at +1.20 eV."]}, "run_times": {"this_property": ["Our DFT code, r²SCAN single point with density of states (8 atoms, 405 k-points, 2,048-point k-mesh for the density of states): 58 s on 4 vCPUs (AMD EPYC)."]}}